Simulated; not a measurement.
{"material": "perovskite BaZrO₃, as a (110) film at +2% biaxial strain", "wanted": "its permittivity, soft modes and gap, as a capacitor's dielectric", "series": ["perovskite BaMO₃, as a (110) film at +2% biaxial strain: M changes", "perovskite BaZrO₃, as a (hkl) film at +2% biaxial strain: the film's plane changes", "perovskite AZrO₃, as a (110) film at +2% biaxial strain: A changes", "perovskite BaZrO₃, as a (110) film under biaxial strain: the strain changes"], "method": "Plane-wave PAW DFT in VASP 6.6.1 (a patched build, r10 and r13), at 0 K and without spin, in a neutral periodic cell, Ba₄Zr₄O₁₂. It has a cutoff of 600 eV, mostly the GW potentials, a correction for Pulay stress, and 16 k-points, moved a quarter of a step off Γ. The learned potential PET-MAD searched for distortions from 34 shaken starts, in 2 orientations, and PBEsol relaxed its lowest minimum. Each functional relaxed the atoms and the lattice itself, and went on downhill wherever a vibration at Γ was unstable, alone or with a strain, whose stiffness was taken from the learned potential. So only distortions with this cell's period were tried. The film is a bulk cell with no surfaces, which can stretch and shear out of its plane. Its strain is counted from the stress-free cell's lattice in the same functional, made cubic at its own volume, and is positive in tension. Force constants are by central differences: along all 57 directions in PBEsol, and along the soft and polar ones (14 in r²SCAN+rVV10 and 14 in the LDA) in the others, with PBEsol's between the rest. Optical permittivities and Born charges are by perturbation theory, which VASP doesn't have for meta-GGAs. So each permittivity that is labelled r²SCAN+rVV10 has that functional's structure and forces, but PBEsol's optical part and Born charges on that structure. For fields of 1 MV/cm, the atoms are relaxed at fixed strain under the field's forces on their zero-field Born charges, with the symmetry that the field leaves. Gaps are on a finer mesh through Γ. A hybrid's is for the r²SCAN+rVV10 structure, as PBEsol's gap there plus the hybrid's change from it on a coarse mesh. The dielectric-dependent hybrid is PBE0 with its share of exact exchange set to 1 over PBEsol's mean optical permittivity there. In the LDA the force constants and the relaxations in a field have a real-space grid twice as fine as the structure's, since the force on Zr is sensitive to it.", "definitions": "Permittivities are relative and at fixed strain, for one domain with classical ions at 0 K, and have no part from moving walls, hopping defects or carriers. a, b and c are the conventional axes of the ideal perovskite structure, as this cell deforms them. Where it shears them, values along a, b and c are along the three perpendicular directions that lie nearest to them. A mean is a third of the trace. A numerical range is for every force constant being 0.1 eV/Å² stiffer or softer, and a permittivity is given as over a value where a direction that carries a dipole is too flat to resolve. The permittivity between two fields is the change in electric displacement over the change in field, each applied to the relaxed cell. An axis's soft mode is the lowest transverse vibration that gives at least a tenth of the ions' permittivity along it, or else the one that gives most. Where several give about a tenth, a slight change in the forces can change which that is. Even with no strain, a film's plane can split equal vibrations, and so their share. A negative frequency is an imaginary one. A polar distortion is one that allows a polarisation which the ions on their ideal sites wouldn't, and may be only a dopant's off-centring. Shifts are from the nearest ideal sites, less the anions' mean shift. Their polarisation has no part from the electrons, and includes that of the atoms that move around a dopant or vacancy, which isn't ferroelectricity. Space groups hold within 0.012 Å, and coordinations are Hoppe's effective ones. A cell's framework is the bonds of the cations on Zr's sites, up to 1.3 times each one's mean length. The cell counts as its phase while it keeps most of the ideal framework's bonds, gains few others, and keeps roughly its shape, so it may be tilted, distorted, or rebuilt around a dopant.", "known_errors": ["Against measurements, where the first method is judged by marks that were set beforehand. In these checks alone, a cell with any polar distortion counts as having a 1/ε of 0, since none of the measured crystals is ferroelectric.", "1/ε of zirconates, hafnates, scandates and like perovskites at room temperature, in r²SCAN+rVV10, PBEsol and the LDA: 22 values are off by a mean 10%, 13% and 11%, or with signs −2.5%, −8% and −2.3% (mark 20%). That passes.", "1/ε between undoped oxides or their axes, in r²SCAN+rVV10, PBEsol and the LDA: 20 changes are off by 23%, 24% and 26% of their mean size (mark 50%); the sign is right in 20, 20 and 20 of 20 (mark 80%). That passes. Scored again afterwards, with each polar cell's own permittivity: 20 changes are off by 24%, 26% and 26% of their mean size; the sign is right in 20, 19 and 20 of 20.", "Anatase's soft mode under strain, with no measurement on strained rutile, in r²SCAN+rVV10, PBEsol and the LDA: 3 changes are off by 113%, 121% and 62% of their mean size (mark 50%); the sign is right in 3, 3 and 3 of 3 (mark 100%). That misses.", "The permittivity in a field has no check against measurements for such oxides.", "Undoped oxides' soft modes at room temperature, in r²SCAN+rVV10, PBEsol and the LDA: 11 values are off by a mean 17%, 27% and 15%, or with signs −14%, −27% and −9% (mark 15%). That misses.", "Lattice constants from rutile to RuO₂, IrO₂ and SnO₂, in r²SCAN+rVV10, PBEsol and the LDA: 6 changes are off by 10%, 17% and 16% of their mean size (mark 20%); the sign is right in 6, 6 and 6 of 6 (mark 100%). That passes.", "Undoped oxides' lattice constants at room temperature, in r²SCAN+rVV10, PBEsol and the LDA: 12 values are off by a mean 0.2%, 0.3% and 1.2%, or with signs −0.2%, −0.3% and −1.2% (mark 0.5%). That passes.", "Undoped oxides' optical permittivity, which for the first method is PBEsol's on its structure, in r²SCAN+rVV10, PBEsol and the LDA: 7 values are off by a mean 15%, 16% and 15%, or with signs 15%, 16% and 15% (mark 10%). That misses.", "Undoped oxides' gaps, mostly optical ones, in HSE06, the dielectric-dependent hybrid, r²SCAN+rVV10, PBEsol and the LDA: 18 values are off by a mean 8%, 6%, 29%, 42% and 40%, or with signs −2.6%, 3.0%, −29%, −42% and −40% (mark 10%); 11 changes are off by 38%, 20%, 38%, 48% and 43% of their mean size (mark 50%); the sign is right in 10, 11, 10, 9 and 10 of 11 (mark 80%). That passes.", "A ferroelectric cell's permittivity is that of one frozen domain. So a dopant or strain that makes it more polar can lower it here, and yet raise it at room temperature, by bringing the Curie point nearer. No such permittivity has a check against measurements.", "A finer k-mesh moved a soft mode's force constant by up to 0.1 eV/Å² in rutile, anatase and SrTiO₃, which is about 3% of a permittivity of 100, and 30% of one of 1,000. Equivalent axes can differ by as much. Four cases were repeated whole on finer meshes, which moved their gaps by under 1%.", "In the first 63 repeats in Quantum ESPRESSO, with other potentials, PBEsol's 1/ε differed by a median 3%. Soft crystals differed more: KTaO₃'s permittivity was about 330 here and 2,500 there, and BaO's 109 and 75.", "The learned potential slightly favours polar forms. Of the first 135 cells that were searched again from another seed, two ended lower, by 1 and 4 meV per formula unit. "], "static_permittivity_normal_to_the_film": {"r²SCAN+rVV10": 45.2, "PBEsol": 52.1, "LDA": 45.5}, "static_permittivity_along_a_b_c": {"r²SCAN+rVV10": [54.1, 54.1, 89.0], "PBEsol": [65.5, 65.5, 95.9], "LDA": [54.9, 54.9, 71.2]}, "mean_static_permittivity": {"r²SCAN+rVV10": 65.8, "PBEsol": 75.6, "LDA": 60.3}, "principal_static_permittivities": {"r²SCAN+rVV10": [45.2, 63.0, 89.0], "PBEsol": [52.1, 78.9, 95.9], "LDA": [45.5, 64.3, 71.2]}, "optical_permittivity_along_a_b_c": {"PBEsol on the r²SCAN+rVV10 structure": [4.95, 4.95, 4.93], "PBEsol": [4.94, 4.94, 4.96], "LDA": [4.92, 4.92, 4.96]}, "normal to the film": {"static_permittivity's_numerical_range": {"r²SCAN+rVV10": [43.9, 46.7], "PBEsol": [50.2, 54.2], "LDA": [44.1, 47.0]}, "permittivity_between_fields_of_±1_MV_per_cm": {"r²SCAN+rVV10": 45.0, "PBEsol": 52.1, "LDA": 45.3}, "polarisation_gained_in_each_field_uC_per_cm2": {"r²SCAN+rVV10": [3.9, 3.9], "PBEsol": [4.52, 4.52], "LDA": [3.93, 3.93]}, "energy_stored_in_each_field_J_per_cm3": {"r²SCAN+rVV10": [1.92, 1.92], "PBEsol": [2.25, 2.25], "LDA": [1.95, 1.95]}}, "soft_mode_along_a_b_c_per_cm": {"r²SCAN+rVV10": [91, 91, 94], "PBEsol": [80, 80, 91], "LDA": [88, 88, 105]}, "its_share_of_the_ions'_permittivity": {"r²SCAN+rVV10": [0.34, 0.34, 0.69], "PBEsol": [0.39, 0.39, 0.7], "LDA": [0.36, 0.36, 0.63]}, "the_cell's_lowest_and_highest_optical_vibration_per_cm": {"PBEsol": [36, 760]}, "gap_eV": {"r²SCAN+rVV10": 3.52, "PBEsol": 3.03, "LDA": 3.06, "HSE06": 4.52, "dielectric-dependent hybrid": 4.83}, "dielectric-dependent_hybrid's_share_of_exact_exchange": 0.202, "space_group": {"r²SCAN+rVV10": "Ibam", "PBEsol": "Ibam", "LDA": "Ibam"}, "a_b_c_A": {"r²SCAN+rVV10": [4.208, 4.208, 4.278], "PBEsol": [4.19, 4.19, 4.262], "LDA": [4.156, 4.156, 4.229]}, "angles_deg": {"r²SCAN+rVV10": [90.0, 90.0, 91.9], "PBEsol": [90.0, 90.0, 92.0], "LDA": [90.0, 90.0, 92.0]}, "volume_per_formula_unit_A3": {"r²SCAN+rVV10": 75.71, "PBEsol": 74.76, "LDA": 72.98}, "mean_polar_shift_of_Zr_along_a_b_c_A": {"r²SCAN+rVV10": [0.0, 0.0, 0.0], "PBEsol": [0.0, 0.0, 0.0], "LDA": [0.0, 0.0, 0.0]}, "mean_angle_at_the_anions_that_join_octahedra_deg": {"r²SCAN+rVV10": 176.3, "PBEsol": 173.1, "LDA": 172.0}, "as_a_film": {"normal_along_a_b_c": [0.71, 0.71, 0.0], "mean_stress_in_the_plane_GPa": {"r²SCAN+rVV10": 6.1, "PBEsol": 5.7, "LDA": 5.9}, "energy_over_the_stress-free_cell_meV_per_formula_unit": {"r²SCAN+rVV10": 56.8, "PBEsol": 51.0, "LDA": 51.2}}, "what_explains_them_in_r²SCAN+rVV10": {"by_element": {"Ba": {"mean_bond_A": 2.984, "shortest_bond_A": 2.925, "coordination": 11.8, "largest_shift_A": 0.0, "mean_PBEsol_born_charge_along_a_b_c_e": [2.73, 2.73, 2.74]}, "Zr": {"mean_bond_A": 2.117, "shortest_bond_A": 2.105, "coordination": 6.0, "largest_shift_A": 0.0, "mean_PBEsol_born_charge_along_a_b_c_e": [6.17, 6.17, 5.99]}, "O": {"largest_shift_A": 0.1, "mean_PBEsol_born_charge_along_a_b_c_e": [-2.97, -2.97, -2.91]}}, "framework's_bonds": {"ideal": 24, "lost": 0, "new": 0}, "valence_edge": {"over_the_mean_potential_at_the_oxygen_cores_eV": 121.7, "elements'_shares": {"O": 0.99}}, "conduction_edge": {"over_the_mean_potential_at_the_oxygen_cores_eV": 125.23, "elements'_shares": {"Zr": 0.88, "Ba": 0.08}}}, "changes": {"from": "perovskite BaZrO₃, as a (110) film at 0% biaxial strain", "1000 over the static permittivity normal to the film": {"r²SCAN+rVV10": 1.6, "PBEsol": 0.6, "LDA": 1.0, "methods_agree_on_the_sign": "yes"}, "1000 over the mean static permittivity": {"r²SCAN+rVV10": -5.2, "PBEsol": -4.7, "LDA": -3.4, "methods_agree_on_the_sign": "yes"}, "the permittivity between fields of ±1 MV/cm normal to the film": {"r²SCAN+rVV10": -5.1, "PBEsol": -2.8, "LDA": -2.8, "methods_agree_on_the_sign": "yes"}, "the gap, in eV": {"r²SCAN+rVV10": -0.22, "PBEsol": -0.22, "LDA": -0.22, "HSE06": -0.23, "dielectric-dependent hybrid": -0.24, "methods_agree_on_the_sign": "yes"}}, "r²SCAN+rVV10_structure": {"cell_A": [[4.208, -0.07, -4.278], [4.208, -0.07, 4.278], [0.141, -8.415, 0.0]], "fractional_positions": {"Ba": "0.0000 0.0000 0.5000; 0.0000 0.0000 0.0000; 0.5000 0.5000 0.5000; 0.5000 0.5000 0.0000", "Zr": "0.0000 0.5000 0.7500; 0.0000 0.5000 0.2500; 0.5000 0.0000 0.7500; 0.5000 0.0000 0.2500", "O": "0.9880 0.4880 0.5002; 0.0120 0.5120 0.9998; 0.2500 0.2500 0.7500; 0.5120 0.0120 0.4998; 0.2500 0.2500 0.2500; 0.4880 0.9880 0.0002; 0.2502 0.7502 0.7380; 0.2498 0.7498 0.2620; 0.7498 0.2498 0.7620; 0.7500 0.7500 0.7500; 0.7502 0.2502 0.2380; 0.7500 0.7500 0.2500"}}, "run_times": ["a search with the learned potential PET-MAD, 2 runs (20 atoms): 70 to 71 s each on 16 vCPUs (AMD EPYC, Intel Xeon).", "PBEsol relaxation in VASP, 6 runs (20 atoms): 161 to 1,376 s each on 16 vCPUs (AMD EPYC, Intel Xeon).", "PBEsol forces on displaced atoms in VASP, 3 runs (20 atoms): 628 to 1,571 s each on 16 vCPUs (AMD EPYC).", "r²SCAN+rVV10 relaxation in VASP, 3 runs (20 atoms): 866 to 1,271 s each on 16 vCPUs (AMD EPYC, Intel Xeon).", "PBEsol permittivity and Born charges by perturbation theory in VASP, 3 runs (20 atoms): 610 to 784 s each on 16 vCPUs (AMD EPYC, Intel Xeon).", "r²SCAN+rVV10 forces on displaced atoms in VASP, 5 runs (20 atoms): 612 to 1,099 s each on 16 vCPUs (AMD EPYC, Intel Xeon).", "r²SCAN+rVV10 relaxation under constant forces in VASP (20 atoms): 793 s on 16 vCPUs (AMD EPYC).", "r²SCAN+rVV10 levels on a fine mesh in VASP (20 atoms): 388 s on 16 vCPUs (AMD EPYC).", "PBEsol relaxation under constant forces in VASP (20 atoms): 252 s on 16 vCPUs (AMD EPYC).", "PBEsol levels on a fine mesh in VASP, 3 runs (20 atoms): 147 to 225 s each on 16 vCPUs (AMD EPYC, Intel Xeon).", "LDA relaxation in VASP, 2 runs (20 atoms): 296 to 316 s each on 16 vCPUs (AMD EPYC).", "LDA forces on displaced atoms in VASP, 3 runs (20 atoms): 484 to 1,007 s each on 16 vCPUs (AMD EPYC).", "LDA permittivity and Born charges by perturbation theory in VASP (20 atoms): 671 s on 16 vCPUs (Intel Xeon).", "LDA relaxation under constant forces in VASP (20 atoms): 180 s on 16 vCPUs (Intel Xeon).", "LDA levels on a fine mesh in VASP (20 atoms): 193 s on 16 vCPUs (AMD EPYC).", "HSE06 single point in VASP, 2 runs (20 atoms): 317 to 406 s each on 32 vCPUs (AMD EPYC).", "dielectric-dependent hybrid single point in VASP (20 atoms): 374 s on 32 vCPUs (Intel Xeon)."]}